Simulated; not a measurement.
{"formula": "CdSeO3", "space_group": "Pnma", "property": "electric field gradients and quadrupole couplings", "method": {"name": "r²SCAN", "program": "dft", "known_error": "In our tests on 74 crystals, 83 quadrupole couplings of various elements lay typically 10% from the measured ones, and within 25% four times in five, though small ones can be far off."}, "notes": ["The gradients are for atoms at rest. Vzz is the tensor's principal value of largest size. A coupling is the size of eQVzz/h, for the isotope's tabulated quadrupole moment Q (Stone, IAEA, INDC(NDS)-0833, 2021). A site's number counts its element's sites in the structure's order.", "The remaining notes are on the crystal's structure and ground state.", "The gap in r²SCAN is typically 20 to 30% too narrow, by our tests."], "structure": {"cell": {"a": 6.325, "b": 8.119, "c": 5.306}, "sites": [["Cd", "4a", 0, 0, 0], ["Se", "4c", 0.0293, 0.25, 0.4831], ["O", "4c", 0.0893, 0.25, 0.7971], ["O", "8d", 0.175, 0.0872, 0.3693]], "relaxed_in": "r²SCAN", "starting_structure": "a measured one from the Crystallography Open Database"}, "values": {"sites": {"Cd": {"Vzz_1e21_V_per_m2": -4.16, "asymmetry": 0.5}, "Se": {"Vzz_1e21_V_per_m2": -35.9, "asymmetry": 0.08}, "O1": {"Vzz_1e21_V_per_m2": 13.2, "asymmetry": 0.51, "Vzz_axis": "towards a neighbouring Se", "isotope": "17O", "quadrupole_coupling_size_MHz": 8.19, "highest_NQR_line_MHz": 2.35}, "O2": {"Vzz_1e21_V_per_m2": 12.9, "asymmetry": 0.6, "Vzz_axis": "towards a neighbouring Se", "isotope": "17O", "quadrupole_coupling_size_MHz": 7.99, "highest_NQR_line_MHz": 2.26}}}, "ground_state": {"method": "r²SCAN", "program": "dft", "energy_above_hull_meV_per_atom": 0, "magnetic_order": "none"}, "notes_on_the_results": {"notes": ["By Löwdin's projections, O1's p orbital along the axis of Vzz holds 1.43 electrons, and the two across it 1.81 each on average; O2's p orbital along the axis of Vzz holds 1.44 electrons, and the two across it 1.82 each on average. These counts move charge from anions to cations, so they compare only between sites with like neighbours, and to about 0.03 electron. In our tests such counts followed large changes of a gradient, but not always those of about 10%."]}, "run_times": {"this_property": ["r²SCAN single point with electric field gradients (20 atoms, 144 k-points): 21 s on 4 vCPUs (AMD EPYC).", "r²SCAN single point (20 atoms, 144 k-points): 29 s on 4 vCPUs (AMD EPYC).", "Together these used 3.3 vCPU-minutes."]}}